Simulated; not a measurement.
{"formula": "La2O2(O2)", "space_group": "Amm2", "property": "effective masses", "method": {"name": "r²SCAN without spin–orbit coupling or phonons, as the bare bands' conductivity masses, averaged over each edge's carriers at 300 K", "program": "The DFT code and BoltzTraP2 26.3.1", "known_error": "In our tests against HSE06 with spin–orbit coupling, r²SCAN's mean masses were 8% off for the electrons of 12 semiconductors and 13% off for the holes of nine, which were mostly too light."}, "notes": ["A carrier's mass is the harmonic mean over directions.", "The distance to the next band is the least at one k-point, among the states within 0.1 eV of the edge.", "Coordinates of k are in the reciprocal axes of the conventional cell.", "The remaining notes are on the crystal's structure and ground state.", "The gap in r²SCAN is typically 20 to 30% too narrow, by our tests."], "values": {"electron_mass_mₑ": 0.78, "electron_masses_by_direction_mₑ": {"along a": 0.41, "along b": 1.2, "along c": 1.8}, "electron_density_of_states_mass_mₑ": 0.9, "effective_density_of_conduction_states_at_300_K_per_cm3": 2.1e+19, "conduction_bottom_at": "zone-boundary point k = (0.5, 0, 0)", "distance_to_the_next_conduction_band_eV": 1.26, "hole_mass_mₑ": 1.5, "hole_masses_by_direction_mₑ": {"along a": 0.95, "along c": 1.8, "along b": 2.3}, "hole_density_of_states_mass_mₑ": 1.5, "effective_density_of_valence_states_at_300_K_per_cm3": 4.7e+19, "valence_top_at": "Γ", "distance_to_the_next_valence_band_eV": 0.63}, "structure": {"cell": {"a": 4.305, "b": 3.748, "c": 11.523}, "sites": [["La", "2a", 0, 0, 0], ["La", "2b", 0.5, 0, 0.2851], ["O", "2a", 0, 0, 0.3729], ["O", "2b", 0.5, 0, 0.9111], ["O", "4c", 0.1735, 0, 0.6491]], "relaxed_in": "r²SCAN", "starting_structure": "a calculated one from the Alexandria database"}, "ground_state": {"method": "r²SCAN", "program": "dft", "energy_above_hull_meV_per_atom": 69, "magnetic_order": "none"}, "notes_on_the_results": {"notes": ["The remaining notes are on the crystal's structure and ground state.", "The crystal lies 69 meV per atom above another structure of this formula, one built by analogy with a form of NdO₂, in space group C2/m."]}, "run_times": {"this_property": ["r²SCAN single point with band energies, 5 runs (6 atoms, 120 k-points): from 10 s (bands at 102 k-points) to 18 s (bands at 320 k-points) on 4 vCPUs (AMD EPYC), summing to 71 s.", "BoltzTraP2, band interpolation and Boltzmann transport (6 atoms, 2 bands, 568 irreducible k-points): 6 s on 4 vCPUs (Intel Xeon).", "Together these used 5.1 vCPU-minutes."]}}